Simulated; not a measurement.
{"formula": "Rb2CoTe3O12", "space_group": "R-3m", "property": "electric field gradients and quadrupole couplings", "method": {"name": "r²SCAN", "program": "dft", "known_error": "In our tests on 74 crystals, none a known magnet or with a U, 83 quadrupole couplings lay typically 10% from the measured ones, but small ones can be far off, and in four salts with nearly degenerate d orbitals Fe's Mössbauer splittings were mostly 1.6 to 3 times too large."}, "notes": ["The gradients are for atoms at rest. Vzz is the tensor's principal value of largest size. A coupling is the size of eQVzz/h, for the isotope's tabulated quadrupole moment Q (Stone, IAEA, INDC(NDS)-0833, 2021). A site's number counts its element's sites in the structure's order.", "Spin–orbit coupling is left out, which can move the gradients at and beside Te. In our tests it moved some heavy elements' by next to nothing, and Bi's in Bi₂Se₃ by over half.", "The remaining notes are on the crystal's structure and ground state.", "r²SCAN can choose the wrong magnetic order, or give one to a crystal that really has none."], "caution": "The crystal's structure or ground state is in some doubt; see the notes after the results.", "structure": {"cell": {"a": 7.15, "c": 16.836}, "sites": [["Rb", "6c", 0, 0, 0.3694], ["Co", "3a", 0, 0, 0], ["Te", "9d", 0.5, 0, 0.5], ["O", "18h", 0.1277, 0.8723, 0.9414], ["O", "18h", 0.1314, 0.8686, 0.1957]], "relaxed_in": "r²SCAN", "starting_structure": "a guess, made by putting other elements into another crystal's structure, and relaxing or resizing it with learned potentials"}, "values": {"sites": {"Rb": {"Vzz_1e21_V_per_m2": 1.13, "asymmetry": 0.08, "isotope": "87Rb", "quadrupole_coupling_size_MHz": 3.65, "highest_NQR_line_MHz": 1.83}, "Co": {"Vzz_1e21_V_per_m2": -11.2, "asymmetry": 0.12, "Vzz_axis": "at 82° to its shortest bond (to O)", "isotope": "59Co", "quadrupole_coupling_size_MHz": 114, "highest_NQR_line_MHz": 24.4}, "Te": {"Vzz_1e21_V_per_m2": -19.5, "asymmetry": 0.12}, "O1": {"Vzz_1e21_V_per_m2": 15.0, "asymmetry": 0.67, "isotope": "17O", "quadrupole_coupling_size_MHz": 9.26, "highest_NQR_line_MHz": 2.58}, "O2": {"Vzz_1e21_V_per_m2": 13.9, "asymmetry": 0.54, "isotope": "17O", "quadrupole_coupling_size_MHz": 8.6, "highest_NQR_line_MHz": 2.45}}}, "ground_state": {"method": "r²SCAN", "program": "dft", "energy_above_hull_meV_per_atom": 0, "magnetic_order": "antiferromagnetic"}, "notes_on_the_results": {"notes": ["By Löwdin's projections, Co's d orbitals hold 7.04 electrons, and dxy + dx²−y² − (dxz + dyz)/2 − dz² is −0.41, with z along the axis of Vzz. These counts move charge from anions to cations, so they compare only between sites with like neighbours, and to about 0.03 electron. A positive imbalance makes Vzz more positive, but uneven p orbitals, which aren't counted, often outweigh it.", "The gradients are those of the magnetic state, whose order, uneven filling of the orbitals or slight distortion can give a site a gradient or an asymmetry that the structure's symmetry forbids. Where it makes a site's atoms differ, the largest is given. Vzz runs from −19.5 to −15.5 at Te and from +13.8 to +15.0 at O1. An NQR line leaves out the hyperfine field of that order, which would split it.", "The remaining notes are on the crystal's structure and ground state.", "In its magnetic order, a distortion strains the crystal by up to 0.4% and shifts atoms by up to 0.02 Å, which is averaged out in the structure that is given.", "Without a U, the gap in r²SCAN of a compound with moments on an open d shell can be several times too narrow."]}, "run_times": {"this_property": ["r²SCAN single point with electric field gradients (36 atoms, 96 k-points, spin-polarised): 4.5 min on 4 vCPUs (Intel Xeon).", "r²SCAN single point (36 atoms, 96 k-points, spin-polarised): 4.8 min on 4 vCPUs (Intel Xeon).", "Together these used 37 vCPU-minutes."]}}